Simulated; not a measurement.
{"formula": "BaPd2H4", "space_group": "I4_1/a", "property": "orbital make-up of the electronic states", "method": {"name": "r²SCAN, with Löwdin's projections of the states", "program": "our DFT code", "known_error": "In our tests on 61 crystals, our DFT code and VASP agreed within 0.05 eV on a centre and 1 point on a share nine times in ten, but another choice of orbitals often changes a share by 10 to 60% of itself, and typically moves a centre by 0.1 eV, or by 0.3 for an early metal's d and 0.7 for a metal's p."}, "notes": ["Our DFT code projects the states on free atoms' orbitals, made orthogonal by Löwdin's method, and our own script averages over energy, so counts and shares are approximate.", "A shell's centre is the mean energy of the middle 80% of its filled states, over all its element's atoms, and its marks are the means around their 10% and 90% points. Its count includes its share of the bonds, so a formally empty shell has one too.", "Energies are from the Fermi level, and states are counted down to −12 eV, or −17 for Ba 5p. A shell may have gaps between its marks, so its centre is a mean and needn't be a level. Weight in a distant band can pull a mark far out, and the centre too.", "Densities of states are of both spins, and are converged to about 5%, except beside narrow peaks and in dips. Those at the Fermi level are averaged over about 0.1 eV, so beside a steep edge they take in its tail.", "The rest of the states lies in shells that aren't named, such as most elements' outer s, or in no orbital, as between the atoms. Most metals' empty p shells aren't projected on, so their neighbours' counts and shares take in part of that weight.", "The empty d shell of Ba is projected on for the shares, and not for the counts.", "The d shell of Ba is wide enough to take in part of the neighbours' states, so its weight at the Fermi level can be too high.", "These states are calculated without spin–orbit coupling, which would split Ba 5p."], "values": {"filled_shells": {"Ba 5p": {"electrons_per_atom": 6.0, "centre_eV": -14.31, "lower_mark_eV": -14.7, "upper_mark_eV": -13.4}, "Pd 4d": {"electrons_per_atom": 9.3, "centre_eV": -3.26, "lower_mark_eV": -6.0, "upper_mark_eV": -1.9}, "H 1s": {"electrons_per_atom": 1.2, "centre_eV": -5.82, "lower_mark_eV": -7.9, "upper_mark_eV": -2.0}}, "states_at_the_fermi_level_per_eV_per_atom": 0.21, "mean_states_per_eV_per_atom_in_ranges_from_the_fermi_level": {"−1.5 to 0 eV": 0.2, "−0.3 to 0 eV": 0.2, "0 to 0.3 eV": 0.22, "0 to 1.5 eV": 0.23}, "shares_at_the_fermi_level_percent": {"Ba 5d": 39, "Pd 4d": 30, "H 1s": 15, "the rest": 17}, "states_at_the_fermi_level_per_eV_per_atom_of_its_element": {"Ba 5d": 0.57, "Pd 4d": 0.22, "H 1s": 0.055}}, "structure": {"origin_choice": 2, "cell": {"a": 6.25, "c": 9.005}, "sites": [["Ba", "4a", 0, 0.25, 0.125], ["Pd", "8d", 0, 0, 0.5], ["H", "16f", 0.1746, 0.0241, 0.6484]], "relaxed_in": "r²SCAN", "starting_structure": "a calculated one, made by putting other elements into a structure from the Materials Project or the Crystallography Open Database and relaxing it with the learned potential PET-OMat"}, "ground_state": {"method": "r²SCAN", "program": "our DFT code", "energy_above_hull_meV_per_atom": 38, "magnetic_order": "none"}, "notes_on_the_results": {"notes": ["Within 1.5 eV of the Fermi level the density of states, per eV and atom and averaged over about 0.1 eV, is highest (0.33) at +0.35 eV. It stays above half of that from −0.58 to +0.47 eV. Within 1.5 eV of the Fermi level it is lowest (0.12) at +0.55 eV."]}, "run_times": {"this_property": ["Our DFT code, r²SCAN single point with density of states, 2 runs (14 atoms, 8×8×8 k-mesh, 15×15×15 k-mesh for the density of states): 43 s to 1.8 min each on 16 vCPUs (Intel Xeon).", "Of these, the runs added for the analysis of the shells (methods run: r²SCAN) used 29 vCPU-minutes.", "Of these, the runs added for the analysis of the Fermi level (methods run: r²SCAN) used 11 vCPU-minutes.", "A calculation may also rest on runs that weren't added for it."]}}